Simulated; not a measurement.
{"formula": "C16H12Br2N4Zn", "space_group": "P-1", "property": "relaxed structure and formation energy", "method": {"name": "r²SCAN+rVV10", "program": "dft", "known_error": "On molecular and organic crystals with hydrogen in our tests, none with a Hubbard U, it put 14 formation energies 0.1 eV per atom below their measured enthalpies, and made volumes 5% too small, on average. Its competing phases and elements may have used any of our builds. Put on one zero, their energies agreed within 0.13 meV per atom in nine of ten, but about one magnetic run in fifty ended in another state."}, "notes": ["The hull is built from a list of measured and predicted phases of these elements, in the same method. Most of those were relaxed by a learned potential and then loosely by DFT, which in a few left the potential's cell as it was.", "The formation energy leaves out zero-point energy, which matters with so much hydrogen.", "The cohesive energy is relative to free atoms, and not to free molecules.", "An organic compound can lie far above the hull and still keep, since its bonds change only over high barriers.", "The groups are judged by their atoms' distances, and leave out bonds to metals.", "A label such as C1 counts that element's sites, in the structure's order.", "The formation energy is relative to hcp Zn, graphite, N₂ molecules, H₂ molecules and solid Br₂.", "Our list of phases has no other structure of this formula, so none was compared.", "In a crystal of molecules, the gap in r²SCAN+rVV10 was typically 35 to 45% narrower than by G₀W₀ in our tests."], "structure": {"cell": {"a": 8.016, "b": 8.817, "c": 11.845, "alpha": 82.27, "beta": 86.79, "gamma": 73.36}, "sites": [["Zn", "2i", 0.15, 0.3355, 0.2489], ["C", "2i", 0.2145, 0.1565, 0.4752], ["C", "2i", 0.2344, 0.474, 0.0229], ["C", "2i", 0.2444, 0.9826, 0.9773], ["C", "2i", 0.2936, 0.094, 0.581], ["C", "2i", 0.2687, 0.6535, 0.5164], ["C", "2i", 0.3221, 0.4927, 0.9179], ["C", "2i", 0.3074, 0.8497, 0.0541], ["C", "2i", 0.3369, 0.0085, 0.8752], ["C", "2i", 0.3507, 0.5843, 0.6207], ["C", "2i", 0.3379, 0.752, 0.4404], ["C", "2i", 0.4272, 0.2834, 0.4262], ["C", "2i", 0.4438, 0.2381, 0.0749], ["C", "2i", 0.4661, 0.7376, 0.0306], ["C", "2i", 0.4897, 0.8997, 0.8486], ["C", "2i", 0.4998, 0.6155, 0.6498], ["C", "2i", 0.5073, 0.2158, 0.5331], ["N", "2i", 0.2801, 0.2484, 0.3991], ["N", "2i", 0.2937, 0.3499, 0.1], ["N", "2i", 0.4376, 0.1207, 0.6093], ["N", "2i", 0.4697, 0.3912, 0.8916], ["H", "2i", 0.0989, 0.1282, 0.4517], ["H", "2i", 0.1174, 0.564, 0.0448], ["H", "2i", 0.1236, 0.07, 0.9962], ["H", "2i", 0.1522, 0.6249, 0.4951], ["H", "2i", 0.2358, 0.0182, 0.6413], ["H", "2i", 0.2678, 0.5967, 0.8569], ["H", "2i", 0.2397, 0.8288, 0.134], ["H", "2i", 0.2871, 0.1164, 0.8172], ["H", "2i", 0.2954, 0.5038, 0.6777], ["H", "2i", 0.2789, 0.8042, 0.3588], ["H", "2i", 0.4363, 0.4419, 0.271], ["H", "2i", 0.44, 0.0775, 0.2297], ["Br", "2i", -0.0015, 0.6057, 0.2675], ["Br", "2i", -0.0014, 0.1458, 0.2297]], "relaxed_in": "r²SCAN+rVV10", "before_relaxation": {"source": "a measured one from the Crystallography Open Database", "space_group": "P-1", "cell": {"a": 8.253, "b": 8.667, "c": 12.465, "alpha": 80.07, "beta": 86.26, "gamma": 73.94}, "sites": [["Zn", "2i", 0.1594, 0.3322, 0.2496], ["C", "2i", 0.2147, 0.1588, 0.4728], ["C", "2i", 0.2343, 0.4727, 0.0274], ["C", "2i", 0.2585, 0.9746, 0.974], ["C", "2i", 0.2814, 0.1008, 0.5764], ["C", "2i", 0.281, 0.6551, 0.5204], ["C", "2i", 0.3094, 0.4913, 0.9231], ["C", "2i", 0.3251, 0.8485, 0.0501], ["C", "2i", 0.3334, 0.0026, 0.8715], ["C", "2i", 0.3485, 0.5936, 0.623], ["C", "2i", 0.3565, 0.7466, 0.4439], ["C", "2i", 0.4298, 0.2802, 0.4237], ["C", "2i", 0.4444, 0.2397, 0.0788], ["C", "2i", 0.4793, 0.7367, 0.0254], ["C", "2i", 0.4798, 0.8964, 0.8445], ["C", "2i", 0.4914, 0.6229, 0.6527], ["C", "2i", 0.4949, 0.2187, 0.5299], ["N", "2i", 0.2843, 0.2463, 0.3955], ["N", "2i", 0.2977, 0.3505, 0.1046], ["N", "2i", 0.4184, 0.1293, 0.6056], ["N", "2i", 0.4502, 0.3925, 0.8977], ["H", "2i", 0.1165, 0.135, 0.4573], ["H", "2i", 0.1359, 0.5499, 0.0423], ["H", "2i", 0.1573, 0.0474, 0.9899], ["H", "2i", 0.1822, 0.6336, 0.5035], ["H", "2i", 0.2264, 0.0394, 0.6267], ["H", "2i", 0.2562, 0.5774, 0.8706], ["H", "2i", 0.272, 0.8339, 0.1178], ["H", "2i", 0.2835, 0.0938, 0.8216], ["H", "2i", 0.2945, 0.5305, 0.6728], ["H", "2i", 0.3105, 0.7856, 0.3751], ["H", "2i", 0.4641, 0.4199, 0.2785], ["H", "2i", 0.4709, 0.0862, 0.2241], ["Br", "2i", 0.012, 0.6038, 0.2648], ["Br", "2i", 0.0164, 0.1363, 0.2331]]}}, "values": {"formation_energy_eV_per_atom": -0.063, "energy_above_hull_meV_per_atom": 236, "cohesive_energy_eV_per_atom": 5.07, "band_gap_eV": 2.41, "gap_is_direct": false, "least_direct_gap_eV": 2.47, "density_g_per_cm3": 2.03, "volume_Å3_per_atom": 11.35, "magnetic_order": "none", "covalent_groups_of_non_metals_per_formula_unit": {"C8H6N2": 2}, "dimensions_of_bonding": 0, "is_polar": false, "nearest_neighbours_Å": {"C–H": 1.08, "C–N": 1.31, "Zn–N": 2.06, "Zn–Br": 2.37}, "neighbours": {"Zn": "2 N at 2.06 Å (119° apart) and 2 Br at 2.37 and 2.38 Å [ZnN₂Br₂ tetrahedron, angles 103 to 121°]", "C1, C2, C4 and C6": "1 H at 1.08 to 1.09 Å, 1 N at 1.31 to 1.32 Å and 1 C at 1.41 Å (N–C–C 122 to 123°)", "C3, C5, C7, C8, C9, C10, C14 and C15": "1 H at 1.08 to 1.09 Å and 2 C at 1.37 to 1.41 Å (C–C–C 119 to 121°)", "C11, C12, C13 and C16": "1 N at 1.35 to 1.37 Å and 2 C at 1.40 to 1.43 Å", "N1 and N2": "2 C at 1.32 to 1.37 Å (118° apart) and 1 Zn at 2.06 Å", "N3 and N4": "2 C at 1.31 to 1.36 Å (117° apart)", "H1, H2, H3, H4, H5, H6, H7, H8, H9, H10, H11 and H12": "1 C at 1.08 to 1.09 Å", "Br1 and Br2": "1 Zn at 2.37 to 2.38 Å"}, "lowest_mixture_of_other_formulas": [{"formula": "C", "share_of_atoms": 0.457}, {"formula": "Zn(NH3)2(NH2)Br", "space_group": "P2_1/c", "share_of_atoms": 0.371, "formation_energy_eV_per_atom": -0.527, "structure_is_from": "OQMD"}, {"formula": "NH4Br", "space_group": "P-43m", "share_of_atoms": 0.171, "formation_energy_eV_per_atom": -0.6, "structure_is_from": "the Materials Project"}], "energy_above_that_mixture_meV_per_atom": 236}, "measured": ["Measured at 295 K: a = 8.253 Å, b = 8.667 Å, c = 12.465 Å, α = 80.07°, β = 86.26° and γ = 73.94° (Markowitz et al., Acta Crystallographica E, 2007; COD 2214871). The relaxed volume is 5.8% smaller. In the measured cell, the relaxed fractional coordinates put every atom but H within 0.18 Å of its measured place, and every H within 0.34 Å. A measured place of H is often rough, above all where it was found with X-rays, which hardly see H and put it too near the atom that it is bonded to."], "notes_on_the_results": {"notes": ["DFT reaches this structure both by itself and after a learned potential has taken the relaxation's first steps. No distortion of lower symmetry was looked for, except any that an order of spins or orbitals brings, so the crystal may be unstable against one.", "Its volume ends 6% smaller than in the measured structure from which it began. The calculation leaves out thermal and zero-point expansion.", "The strongest bonds, judged by their lengths, form separate ZnC₁₆N₄H₁₂Br₂ groups, and the shortest contact between those is H–H at 2.35 Å. Between atoms other than H it is C–C at 3.18 Å.", "No moments survive from a start with parallel spins.", "The band gap is indirect, from Γ to the zone-boundary point k = (0, 0.5, 0.5). The least direct gap lies at the zone-boundary point k = (0, 0.5, 0.5). Here k is in the reciprocal axes of the conventional cell."]}, "run_times": {"relaxation_and_ground_state": ["The learned potential PET-MAD, first guess at the structure, which DFT may not use (70 atoms): 54 s on 4 vCPUs (AMD EPYC).", "r²SCAN+rVV10 single point, 2 runs (70 atoms, 12 k-points, spin-polarised): 25 to 34 s each on 16 vCPUs (Intel Xeon).", "r²SCAN+rVV10 relaxation, 5 runs (70 atoms): from 8 s (12 k-points, 2 steps) to 49 s (8 k-points, 14 steps) on 16 vCPUs, summing to 2.3 min.", "r²SCAN+rVV10 single point with band energies, 3 runs (70 atoms, 12 k-points): from 17 s (bands at 30 k-points) to 70 s (bands at 95 k-points) on 16 vCPUs (Intel Xeon), summing to 1.8 min.", "Together these used 85 vCPU-minutes."]}}